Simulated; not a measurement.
{"formula": "PbSe", "space_group": "Fm-3m", "property": "refractive index and optical absorption", "method": {"name": "r²SCAN+rVV10 by independent particles, moved to HSE06's gap, without excitons, local fields, phonons or spin–orbit coupling", "program": "dft", "known_error": "In our test on PbTe, whose gap spin–orbit coupling nearly closes, this method falsely made it a solar cell of 28% efficiency."}, "notes": ["If p, d or f levels of Pb form a band edge, spin–orbit coupling mixes them, which can brighten a weak or forbidden transition, though not one that parity forbids.", "The onsets share the error of HSE06's gap. In our tests on 56 compounds of Tl, Pb or Bi, HSE06 without spin–orbit coupling missed the measured gap by 0.5 eV on average, and was usually too wide.", "The remaining notes are on the crystal's structure and ground state.", "Without spin–orbit coupling, the gap in r²SCAN+rVV10 of a compound of Pb, Bi or Po can be far wider than the real one, as it is in PbTe and Bi₂Te₃.", "With spin–orbit coupling a gap in r²SCAN+rVV10 is usually too narrow, so it needn't be nearer the real one than the gap without."], "caution": "Some of these results are doubtful; see the notes after them.", "values": {"refractive_index_at_long_wavelengths": 4.1, "electronic_permittivity": 16.8, "refractive_index_at_589_nm": 5.34, "abbe_number": null, "onset_of_direct_absorption_at_1_per_μm_eV": 0.93, "onset_above_band_gap_eV": 0.22, "onset_of_direct_absorption_at_10_per_μm_eV": 1.77, "direct_absorption_at_589_nm_per_μm": 22, "efficiency_of_an_ideal_solar_cell_0.5_μm_thick_by_direct_absorption_percent": 20.9}, "measured": ["The measured electronic permittivity is 23, from the refractive index (quoted by Egerton, thesis, 1968).", "Measured: electronic permittivity 24 (cubic).", "Measured: refractive index 4.64 (at 826.6 nm).", "Measured: refractive index 4.65 (at 1240 nm).", "Measured: refractive index 4.59 (at 3000 nm, 298 K, reflection coefficient)."], "structure": {"cell": {"a": 6.139}, "sites": [["Pb", "4a", 0, 0, 0], ["Se", "4b", 0.5, 0.5, 0.5]], "relaxed_in": "r²SCAN+rVV10", "starting_structure": "a calculated one from the Materials Project"}, "ground_state": {"method": "r²SCAN+rVV10", "program": "dft", "energy_above_hull_meV_per_atom": 0, "magnetic_order": "none"}, "notes_on_the_results": {"notes": ["Spin–orbit coupling takes much of HSE06's gap, so this spectrum, which lacks it, may be far from the real one.", "Every transition is moved up by 0.16 eV, which makes the least direct gap 0.72 eV, as in HSE06. That is also its band gap.", "The transition across r²SCAN+rVV10's least direct gap, at L, is weak: its Kane energy 2|p|²/m is 0.86 eV, as a mean over polarisations. The first transition at that point whose mean Kane energy is 1 eV or more lies 1.36 eV higher.", "Up to 8 eV, the mean ε₂, smoothed, has peaks of 44 at 3.0 eV and 3.8 at 7.5 eV.", "Light of 589 nm lies above the direct gap, so the index there is the real part of a complex one, which we haven't tested and which can change fast with the wavelength. The index rises by 0.7020 from 656 to 486 nm, for an Abbe number of 6.2, which doesn't count, since the crystal absorbs at or near those wavelengths.", "Sunlight (AM1.5G) offers 59.6 mA/cm² above the band gap of 0.72 eV, of which a film 500 nm thick on a mirror, with no reflection at its front, absorbs 51.6. With only the radiative loss of a perfect absorber with that gap, a film's efficiency would be 20.9%.", "Spin–orbit coupling, which is left out, narrows the least direct gap by 0.57 eV, and may move the onsets by as much. A solar cell's efficiency could be far from this one.", "Spin–orbit coupling may invert these bands, which would make this spectrum's edge false.", "The remaining notes are on the crystal's structure and ground state.", "The crystal's relaxation began in space group Pnma with 8 atoms in the primitive cell, and ended within 0.03 Å of the higher symmetry of space group Fm-3m.", "An estimate puts this formula's other structure higher. It rests on a stored DFT result in the DFT code's r²SCAN+rVV10."]}, "run_times": {"this_property": ["HSE06 single point (2 atoms, 6×6×6 k-mesh): 4 s on 16 vCPUs (AMD EPYC).", "r²SCAN+rVV10 single point with independent-particle optics, 2 runs (2 atoms, 8×8×8 k-mesh): 3 s (1 k-point for the optics, 5 empty bands) and 7 s (12 empty bands) on 4 vCPUs (AMD EPYC).", "Together these used 1.7 vCPU-minutes."]}}